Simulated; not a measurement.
{"formula": "Rb2IClF6", "space_group": "P1", "property": "Bader charges", "method": {"name": "r²SCAN, with Bader's analysis of the density", "program": "our DFT code", "known_error": "In our tests on over 100 crystals, our DFT code's and VASP's mean charges of an element differed by 0.01 e in the median, and by about 0.3 e at most, in perchlorates, where our DFT code's match a calculation with all the electrons."}, "notes": ["Sites are numbered by element in the order of the structure's list, and are given only where an element's atoms differ by 0.05 e or more.", "A Bader charge is not an oxidation state: in a salt it's usually smaller, and in an alloy it also counts how the atoms share the space.", "Our own script averages the atoms' charges, and gives any maximum of the density on a bond between two like atoms of a non-metal or metalloid to those atoms.", "The values leave out spin–orbit coupling.", "The remaining notes are on the crystal's structure and ground state.", "The gap of a halide in r²SCAN is typically 25 to 35% too narrow, by our tests.", "With spin–orbit coupling a gap in r²SCAN is usually too narrow, so it needn't be nearer the real one than the gap without."], "caution": "The crystal's structure or ground state is in some doubt; see the notes after the results.", "values": {"mean_charges_e": {"Rb": 0.91, "I": 3.1, "Cl": -0.76, "F": -0.69}, "charges_of_unlike_sites_e": {"F1": -0.7, "F2": -0.76, "F3": -0.68, "F4": -0.7, "F5": -0.65, "F6": -0.67}, "mean_basin_volumes_Å3": {"Rb": 27.5, "I": 12.3, "Cl": 35.4, "F": 15.5}}, "structure": {"cell": {"a": 4.863, "b": 7.089, "c": 7.684, "alpha": 63.48, "beta": 60.74, "gamma": 77.68}, "sites": [["Rb", "1a", 0, 0, 0], ["Rb", "1a", 0.3678, 0.5754, 0.7111], ["I", "1a", 0.217, 0.2779, 0.3635], ["Cl", "1a", 0.7666, 0.9048, 0.7212], ["F", "1a", 0.1073, 0.2325, 0.1639], ["F", "1a", -0.065, 0.3532, 0.6482], ["F", "1a", 0.1033, 0.572, 0.2372], ["F", "1a", 0.474, 1.016, 0.375], ["F", "1a", 0.5768, 0.3803, 0.0856], ["F", "1a", 0.5071, 0.3539, 0.4272]], "relaxed_in": "r²SCAN", "starting_structure": "a calculated one from the Alexandria database"}, "ground_state": {"method": "r²SCAN", "program": "our DFT code", "energy_above_hull_meV_per_atom": 19, "magnetic_order": "none"}, "notes_on_the_results": {"notes": ["The basins leave out 5% of the cell, where the density is under 0.001 electrons per bohr³.", "The remaining notes are on the crystal's structure and ground state.", "The crystal's relaxation moved far from the starting structure."]}, "run_times": {"this_property": ["Our DFT code, r²SCAN single point with Bader charges (10 atoms, 200 k-points): 10 s on 16 vCPUs (Intel Xeon)."]}}